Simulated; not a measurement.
{"series": "(CH3)2NNH2* → CH3N(CH2)NH2* + H* on Ru(0001)", "what_changes": "the layer that covers the face", "about": "These values are gathered from the members' own records, and the series may have further members that aren't given here. A pair of members is compared in the methods that have both. The methods disagree on it if two put it in opposite orders, each by more than any stated margin, and it's otherwise too close to tell if one is within that margin. Signs are counted likewise. A percentage is null where the mean size is within the margin. Agreement between methods doesn't show that they're right.", "quantities": [{"quantity": "the top above the free molecule, in eV", "methods_and_checks": ["Plane-wave PAW DFT. rev-vdW-DF2 made the structures and vibrations, from starts that learned potentials proposed, and r²SCAN+rVV10, optB88-vdW and RPBE are single points on those structures. optB88-vdW is close kin to rev-vdW-DF2, so their agreement shows little. RPBE has no dispersion, so it binds large fragments too weakly, to the slab and to each other. A star marks what is adsorbed. Energies are electronic, with no zero-point energy unless they say so. PET-MAD ran with D3 dispersion. A covered cell keeps its whole layer, and no barrier to getting through that is counted. Against 15 barriers of small molecules on Ru, Rh, Ir and NiAl, derived from measurements (three are those of functionals that match molecular beams, one of them RPBE), the mean absolute error was 0.41 eV (46% of the mean size) in rev-vdW-DF2, 0.50 (55%) in r²SCAN+rVV10, 0.35 (39%) in optB88-vdW and 0.16 (18%) in RPBE. On average rev-vdW-DF2 put the 7 from the gas 0.56 eV (77%) too low, the 5 splittings on the surface 0.29 eV (31%) too low and the 3 recombinations 0.28 eV (22%) too high. In rev-vdW-DF2, 29 differences between them of over 0.2 eV (0.87 on average) were 58% off, and 86% had the right sign. So rev-vdW-DF2 missed our pass mark (0.2 eV and 25%, with differences under 50% off and 85% right in sign). RPBE met it. Trends between faces are barely tested. No measured case had a halogen, a precursor or a large ligand, or was on Mo or a silicide. That check is of clean faces. Among spectators only two values were checked, water's binding among O on Ru and CO's barrier to burning among O on Rh (with 0.44 of a layer, against the measured 0.5), and the mean absolute error was 0.18 eV (20% of the mean size) in rev-vdW-DF2, 0.33 (37%) in r²SCAN+rVV10, 0.18 (21%) in optB88-vdW and 0.27 (30%) in RPBE. These are too few for a pass."], "members": [{"member": "none", "rev-vdW-DF2": -1.26, "r²SCAN+rVV10": -1.52, "optB88-vdW": -1.15, "RPBE": 0.21}, {"member": "cymene*, 1 in the cell, or 0.6 a nm² (cymene is p-cymene, C10H14)", "note": "Its own record lists doubts.", "rev-vdW-DF2": -0.91, "r²SCAN+rVV10": -1.12, "optB88-vdW": -0.85, "RPBE": 0.53}, {"member": "PhEt*, 2 in the cell, or 1.3 a nm² (PhEt is ethylbenzene, C8H10)", "note": "Its own record lists doubts.", "rev-vdW-DF2": -0.7, "r²SCAN+rVV10": -0.93, "optB88-vdW": -0.63, "RPBE": 1.18}, {"member": "cod*, 2 in the cell, or 1.3 a nm² (cod is 1,5-cyclooctadiene, C8H12)", "note": "Its own record lists doubts.", "rev-vdW-DF2": -0.8, "r²SCAN+rVV10": -1.0, "optB88-vdW": -0.74, "RPBE": 0.69}, {"member": "dmbd*, 2 in the cell, or 1.3 a nm² (dmbd is 2,3-dimethylbutadiene, C6H10)", "note": "Its own record lists doubts.", "rev-vdW-DF2": -0.85, "r²SCAN+rVV10": -1.05, "optB88-vdW": -0.78, "RPBE": 0.66}, {"member": "dmpd*, 2 in the cell, or 1.3 a nm² (dmpd is 2,4-dimethylpentadienyl, C7H11)", "note": "Its own record lists doubts.", "rev-vdW-DF2": -0.88, "r²SCAN+rVV10": -1.07, "optB88-vdW": -0.82, "RPBE": 0.69}, {"member": "hfac*, 2 in the cell, or 1.3 a nm² (hfac is hexafluoroacetylacetonate, C5HO2F6)", "note": "Its own record lists doubts.", "rev-vdW-DF2": -1.93, "r²SCAN+rVV10": -2.14, "optB88-vdW": -1.85, "RPBE": -0.25}, {"member": "(Cp)*, 3 in the cell, or 1.9 a nm² (Cp is cyclopentadienyl, C5H5)", "note": "Its own record lists doubts.", "rev-vdW-DF2": -0.62, "r²SCAN+rVV10": -0.82, "optB88-vdW": -0.55, "RPBE": 1.01}, {"member": "(EtCp)*, 3 in the cell, or 1.9 a nm² (EtCp is ethylcyclopentadienyl, C7H9)", "note": "Its own record lists doubts.", "rev-vdW-DF2": -0.42, "r²SCAN+rVV10": -0.59, "optB88-vdW": -0.42, "RPBE": 1.37}, {"member": "(MeCp)*, 3 in the cell, or 1.9 a nm² (MeCp is methylcyclopentadienyl, C6H7)", "note": "Its own record lists doubts.", "rev-vdW-DF2": -0.7, "r²SCAN+rVV10": -0.92, "optB88-vdW": -0.62, "RPBE": 0.97}, {"member": "chd*, 3 in the cell, or 1.9 a nm² (chd is 1,3-cyclohexadiene, C6H8)", "note": "Its own record lists doubts.", "rev-vdW-DF2": -0.75, "r²SCAN+rVV10": -0.81, "optB88-vdW": -0.75, "RPBE": 0.93}, {"member": "CH2CHCHCH2*, 2 in the cell, or 2.0 a nm²", "note": "Its own record lists doubts.", "rev-vdW-DF2": -0.62, "r²SCAN+rVV10": -0.81, "optB88-vdW": -0.6, "RPBE": 0.98}, {"member": "acac*, 4 in the cell, or 2.5 a nm² (acac is acetylacetonate, C5H7O2)", "note": "Its own record lists doubts.", "rev-vdW-DF2": -0.62, "r²SCAN+rVV10": -0.86, "optB88-vdW": -0.76, "RPBE": 0.8}, {"member": "CH2CHCH2*, 3 in the cell, or 2.9 a nm²", "note": "Its own record lists doubts.", "rev-vdW-DF2": -0.51, "r²SCAN+rVV10": -0.84, "optB88-vdW": -0.32, "RPBE": 1.53}, {"member": "PF3*, 3 in the cell, or 2.9 a nm²", "note": "Its own record lists doubts.", "rev-vdW-DF2": -1.45, "r²SCAN+rVV10": -1.63, "optB88-vdW": -1.41, "RPBE": 0.26}, {"member": "tmm*, 3 in the cell, or 2.9 a nm² (tmm is trimethylenemethane, C4H6)", "note": "Its own record lists doubts.", "rev-vdW-DF2": 0.47, "r²SCAN+rVV10": 0.15, "optB88-vdW": 0.63, "RPBE": 2.74}, {"member": "Me-amd*, 5 in the cell, or 3.1 a nm² (Me-amd is N,N'-dimethylacetamidinate, C4H9N2)", "note": "Its own record lists doubts.", "rev-vdW-DF2": 0.21, "r²SCAN+rVV10": -0.06, "optB88-vdW": 0.24, "RPBE": 2.43}, {"member": "C2H5*, 5 in the cell, or 4.9 a nm²", "note": "Its own record lists doubts. ", "rev-vdW-DF2": -0.1, "r²SCAN+rVV10": -0.31, "optB88-vdW": -0.14, "RPBE": 1.56}, {"member": "CH3*, 6 in the cell, or 5.9 a nm²", "note": "Its own record lists doubts.", "rev-vdW-DF2": -0.44, "r²SCAN+rVV10": -0.64, "optB88-vdW": -0.54, "RPBE": 1.19}, {"member": "Cl*, 6 in the cell, or 5.9 a nm²", "note": "Its own record lists doubts.", "rev-vdW-DF2": -0.95, "r²SCAN+rVV10": -1.17, "optB88-vdW": -0.99, "RPBE": 0.72}, {"member": "CO*, 10 in the cell, or 9.8 a nm²", "note": "Its own record lists doubts. ", "rev-vdW-DF2": -0.91, "r²SCAN+rVV10": -1.08, "optB88-vdW": -0.64, "RPBE": 1.64}, {"member": "NH*, 10 in the cell, or 9.8 a nm²", "note": "Its own record lists doubts. ", "rev-vdW-DF2": 0.38, "r²SCAN+rVV10": 0.1, "optB88-vdW": 0.41, "RPBE": 1.97}, {"member": "O*, 10 in the cell, or 9.8 a nm²", "note": "Its own record lists doubts.", "rev-vdW-DF2": -0.89, "r²SCAN+rVV10": -1.13, "optB88-vdW": -0.91, "RPBE": 0.64}, {"member": "F*, 12 in the cell, or 11.8 a nm²", "note": "Its own record lists doubts.", "rev-vdW-DF2": -1.37, "r²SCAN+rVV10": -1.61, "optB88-vdW": -1.29, "RPBE": 0.7}], "agreement": {"margin": 0.05, "all methods but RPBE": {"on_each_member's_sign": {"agree": 23, "disagree": 1}, "on_each_pair's_order": {"agree": 230, "disagree": 10, "too_close_to_tell": 36}}, "all methods": {"on_each_member's_sign": {"agree": 3, "disagree": 21}, "on_each_pair's_order": {"agree": 207, "disagree": 29, "too_close_to_tell": 40}}, "r²SCAN+rVV10 against rev-vdW-DF2": {"on_each_member's_sign": {"agree": 23, "disagree": 1}, "on_each_pair's_order": {"agree": 246, "disagree": 0, "too_close_to_tell": 30}, "mean_difference": -0.218, "mean_absolute_difference_as_percent_of_the_mean_size": 28.0, "mean_absolute_difference_in_changes_between_members_as_percent_of_their_mean_size": 9.4}, "optB88-vdW against rev-vdW-DF2": {"on_each_member's_sign": {"agree": 24, "disagree": 0}, "on_each_pair's_order": {"agree": 239, "disagree": 8, "too_close_to_tell": 29}, "mean_difference": 0.0475, "mean_absolute_difference_as_percent_of_the_mean_size": 9.7, "mean_absolute_difference_in_changes_between_members_as_percent_of_their_mean_size": 15.7}, "RPBE against rev-vdW-DF2": {"on_each_member's_sign": {"agree": 4, "disagree": 20}, "on_each_pair's_order": {"agree": 218, "disagree": 25, "too_close_to_tell": 33}, "mean_difference": 1.74, "mean_absolute_difference_as_percent_of_the_mean_size": 222.9, "mean_absolute_difference_in_changes_between_members_as_percent_of_their_mean_size": 50.4}}}]}